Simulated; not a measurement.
{"subject": "Diffusion of one In adatom on diamond(111), with one H on each top C atom", "series": ["Adatoms on diamond(111), with one H on each top C atom, in which the adatom changes"], "substrate": "The cell has C₉₆H₃₂ and one adatom, in 10.06 × 10.06 Å at 120°, and is 22.3 Å high. The slab was cut from the bulk crystal, with 3 bilayers and an H-capped back. The lowest bilayer and its H are held. Its lattice constants are r²SCAN+rVV10's. The clean slab was relaxed in each semilocal method, also from one random shake, which found nothing lower by over 0.02 eV.", "method": {"r²SCAN+rVV10": "Plane-wave PAW in the DFT code, with a cutoff of 510 eV (the middle of a smooth one), 2 × 2 k-points centred on Γ, Gaussian smearing of 0.01 eV extrapolated to zero, and a dipole correction. Spin is collinear, with a free moment. Each site and saddle is converged to 0.03 eV/Å on DFT's own forces, and each saddle's DFT curvature along its path is negative or nearly zero, unless a doubt says otherwise. Forces had an SCF tolerance of 1e-6 eV an atom, which is looser than the default. Each energy had the default, and the program's search for lower electronic states.", "rev-vdW-DF2": "Converged in the same way in the same cell, with a cutoff of 510 eV. r²SCAN+rVV10's points didn't give its barriers, so it had a search of its own, from those paths.", "PBEsol": "Converged in the same way in the same cell, with a cutoff of 510 eV. r²SCAN+rVV10's points didn't give its barriers, so it had a search of its own, from those paths.", "HSE06+D3(BJ)": "Single points on r²SCAN+rVV10's structures, at 510 eV, with the search for lower electronic states. D3 has its published weights, under which its coefficients can jump along a path, so the barriers are HSE06's without it. Only each route's highest saddle was repeated.", "search": "The learned potential PET-MAD-S v1.6.0 and then PET-OMat-S v1.0.0, corrected to this case's 64 r²SCAN+rVV10 points, proposed the structures. From 6 unlike places it found 3 sites and traced 3 paths between sites. Exchange with the surface's atoms isn't covered. Every energy here is DFT's, but which sites a saddle joins, and the stability of each point in other directions, rest on that corrected potential. Two uncorrected potentials also relaxed starts on and between the surface's caps. DFT tried 4 proposals of theirs, which gave no site under the lowest until then. Further rounds let routes stop at minima beneath the surface that lie above the lowest site, but DFT converged no lower route, so the sites and routes are the earlier rounds'.", "left_out": "The energies have no zero-point or thermal part, and no spin–orbit coupling. The cell is neutral, and the surface has no defects but those named."}, "known_errors": ["Against 87 measured barriers on flat faces, mostly of metals, r²SCAN+rVV10's median error is 26% (0.08 eV), more often too high than too low, which misses our mark of 20%. Between cases that share an adatom or a substrate and differ by over 0.1 eV, it has the right order in 169 of 186 pairs, with a mean error of 47% of the mean difference. The measurements have errors too, and those of different laboratories sometimes differ severalfold. Only 9 of them aren't on metals (Ge(001), Si(001), TiO2(110), graphene), and there the median error is 31% (0.09 eV), or 26% in PBEsol.", "Against 26 measured adsorption energies of metal atoms, nearly all on metals, r²SCAN+rVV10's median error is 26% (0.53 eV; always guessing the measured median gives 15%), and it binds too strongly in 21. That misses our mark of 10%.", "A harder search from other starts, begun on another potential, was made for 19 random cases of this sort (4 slower ones, on the less symmetric faces above all, had not ended, and may do worse). It changed 1 of 18 barriers by over 0.03 eV (+0.12 eV), and 3 more had a value in only one of the searches. Rearranged structures are only met by chance, and it met one over 0.1 eV below the usual search's lowest in 4 of those cases. In one its lowest site was 0.1 eV (3%) lower.", "Thicker or wider slabs of this sort weren't tried with an adatom."], "meanings": "An adsorption energy is from the clean slab and the free atom, and is negative where the atom binds. A barrier for hopping is the highest saddle on the lowest route that was found from the adatom's lowest site to a copy of it, less that site's energy. A structure counts as rearranged, and not as a site, if an atom of the slab has left its place, or if the adatom lies over 2 Å below where it would touch the slab from above (by covalent radii). Hydrogen isn't counted in that height, and at a site the hydrogens may have turned, and one may have left its atom, by up to 4.2 Å.", "doubts": ["Some of these results are doubtful; see the notes after them."], "energies_eV": {"barrier for hopping, in the easiest direction": {"rev-vdW-DF2": 0.003, "PBEsol": 0.006}, "adsorption energy": {"r²SCAN+rVV10": -0.325, "rev-vdW-DF2": -0.285, "PBEsol": -0.215, "HSE06+D3(BJ)": -0.444}, "adsorption energy in a structure with a surface bond to H opened": {"r²SCAN+rVV10": 0.503, "rev-vdW-DF2": 0.679, "PBEsol": 0.581}}, "not_found": ["r²SCAN+rVV10 has no barrier for hopping in the easiest direction, as it didn't converge on a saddle at the top of the path."], "agreement_between_methods": ["The barrier for hopping spans 0.003 eV among these 2 methods.", "The adsorption energy spans 0.229 eV among these 4 methods, or 72% of their mean size.", "The adsorption energy in a structure with a surface bond to H opened spans 0.176 eV among these 3 methods, or 30% of their mean size.", "They agree on the sign of each energy that more than one of them gives."], "rates_per_second": {"about": "At 25, 100, 250 and 400 °C, for crossing one copy of that saddle from the site that its barrier counts from, by transition-state theory with no tunnelling or recrossing. The prefactors haven't been checked against measurements, and an error of 0.1 eV in a barrier changes a rate 49-fold at 25 °C and 5.6-fold at 400 °C.", "hopping, in the easiest direction": {"prefactor": "6.2e12, 7.8e12, 1.1e13, 1.4e13 (assumed to be kT/h, so these rates may be tenfold off or more)", "note": "The barrier is under 3 kT from 25 °C in rev-vdW-DF2 and PBEsol. The motion is then no longer by separate hops, and the rate is only a scale.", "rev-vdW-DF2": "5.5e12, 7.1e12, 1.0e13, 1.3e13", "PBEsol": "4.9e12, 6.5e12, 9.5e12, 1.3e13", "fastest_over_slowest": "1.1, 1.1, 1.1, 1.1"}}, "sites_and_saddles_in_r²SCAN+rVV10": {"lowest site": {"nearest_neighbours_A": "2 H at 2.75, 1 H at 2.97, 1 H at 3.54, 1 C at 3.75, 1 C at 3.76, 1 H at 3.88, 1 H at 3.89, 1 C at 3.92", "height_over_the_clean_slab's_outermost_atom_A": 2.4, "most_displaced_atom_of_the_slab": "C, by 0.01 Å", "adatom's_Bader_charge_e": 0.03, "adatom's_Hirshfeld_moment_muB": 0.83, "cell's_moment_muB": 1.0, "highest_filled_and_lowest_empty_level_at_the_sampled_k_points_from_the_vacuum_eV": {"r²SCAN+rVV10": [-3.04, -2.53], "HSE06+D3(BJ)": [-3.12, -2.24]}, "atoms_around_the_adatom_A": "In 0.00 0.00 0.00; H -1.26 0.44 -2.40; H 1.26 0.44 -2.40; H 0.00 -1.75 -2.40; H 0.00 2.61 -2.40; C -1.25 0.43 -3.51; C 1.26 0.43 -3.51; H -2.51 -1.74 -2.40; H 2.51 -1.74 -2.40; C 0.00 -1.74 -3.51; C 0.00 1.16 -3.99"}, "other site 1": {"energy_over_the_lowest_site_eV": 0.002, "nearest_neighbours_A": "1 H at 2.56, 1 H at 2.94, 1 H at 3.27, 1 H at 3.28, 1 C at 3.62", "height_over_the_clean_slab's_outermost_atom_A": 2.41, "most_displaced_atom_of_the_slab": "C, by 0.01 Å", "adatom's_Bader_charge_e": 0.03, "adatom's_Hirshfeld_moment_muB": 0.83, "cell's_moment_muB": 1.0, "highest_filled_and_lowest_empty_level_at_the_sampled_k_points_from_the_vacuum_eV": {"r²SCAN+rVV10": [-3.04, -2.54]}, "atoms_around_the_adatom_A": "In 0.00 0.00 0.00; H -0.42 -0.73 -2.41; H 0.84 1.45 -2.41; H -1.67 1.45 -2.41; H 2.10 -0.73 -2.41; C -0.42 -0.73 -3.53; H -2.93 -0.72 -2.41; H 0.84 -2.90 -2.41; C 0.84 1.45 -3.52; C 0.84 0.00 -4.00; H -1.67 -2.90 -2.41; C -1.67 1.45 -3.51; C 2.10 -0.73 -3.51"}, "other site 2": {"energy_over_the_lowest_site_eV": 0.009, "nearest_neighbours_A": "1 H at 2.52, 2 H at 3.19, 1 H at 3.55, 1 H at 3.56, 1 C at 3.62", "height_over_the_clean_slab's_outermost_atom_A": 2.45, "most_displaced_atom_of_the_slab": "C, by 0.01 Å", "adatom's_Bader_charge_e": 0.03, "adatom's_Hirshfeld_moment_muB": 0.84, "cell's_moment_muB": 1.0, "highest_filled_and_lowest_empty_level_at_the_sampled_k_points_from_the_vacuum_eV": {"r²SCAN+rVV10": [-3.04, -2.55]}, "atoms_around_the_adatom_A": "In 0.00 0.00 0.00; H -0.50 -0.29 -2.46; H 0.76 1.89 -2.45; H 2.02 -0.29 -2.45; H -1.75 1.89 -2.45; H 0.76 -2.47 -2.45; C -0.49 -0.29 -3.57; H -3.01 -0.29 -2.45; H -1.75 -2.47 -2.45; C 0.76 1.89 -3.56; C 2.02 -0.29 -3.56; C 0.77 0.44 -4.04"}, "structure with a surface bond to H opened": {"found": "Apart from the search, by a relaxation that began with the atom inside such a bond. Here one C–H bond has gone from 1.10 to 3.56 Å, with that H 1.79 Å from the adatom. Any other method relaxed this structure.", "nearest_neighbours_A": "1 H at 1.79, 1 C at 2.31", "height_over_the_clean_slab's_outermost_atom_A": 1.22, "most_displaced_atom_of_the_slab": "H, by 2.63 Å, with its neighbours 1 In at 1.79 Å", "adatom's_Hirshfeld_moment_muB": 0.57, "atoms_around_the_adatom_A": "In 0.00 0.00 0.00; H 1.38 0.75 0.86; C -0.04 -0.02 -2.31; H 2.50 -0.02 -1.22; H 1.23 2.18 -1.22; H 1.22 -2.21 -1.21; H -1.31 2.17 -1.21; H -1.31 -2.21 -1.22; H -2.57 -0.02 -1.22; C 1.21 0.71 -2.80; C -0.04 -1.47 -2.80; C -1.30 0.70 -2.80; C 2.48 -0.02 -2.32; C 1.22 2.16 -2.32; C 1.22 -2.20 -2.32; C -1.30 2.16 -2.32; C -1.30 -2.20 -2.33; C -2.56 -0.02 -2.33; C 2.47 -1.47 -2.81; C -0.04 2.89 -2.81; C -2.56 -1.47 -2.81"}}, "in_the_other_searches": {"rev-vdW-DF2": {"lowest site": {"nearest_neighbours_A": "1 H at 2.83, 1 H at 2.84, 1 H at 3.01, 1 H at 3.64, 2 C at 3.85, 2 H at 3.92, 1 C at 3.98", "size_of_the_adatom's_moment_muB": 0.83}, "saddle of the easiest hop": {"nearest_neighbours_A": "1 H at 2.69, 1 H at 2.94, 1 H at 3.09, 1 H at 3.55, 1 C at 3.75, 1 H at 3.79, 1 C at 3.93", "size_of_the_adatom's_moment_muB": 0.83}}, "PBEsol": {"lowest site": {"nearest_neighbours_A": "1 H at 2.64, 1 H at 2.66, 1 H at 3.09, 1 H at 3.29, 1 C at 3.67, 1 C at 3.68", "size_of_the_adatom's_moment_muB": 0.82}, "saddle of the easiest hop": {"nearest_neighbours_A": "1 H at 2.64, 1 H at 2.74, 1 H at 2.89, 1 H at 3.51, 1 C at 3.67, 1 C at 3.74, 1 H at 3.76, 1 C at 3.85, 1 H at 3.90, 1 C at 3.94", "size_of_the_adatom's_moment_muB": 0.81}}}, "clean_surface": {"band_edges_on_a_Γ_centred_3x3_mesh_from_the_vacuum_eV": {"r²SCAN+rVV10": [-3.81, -0.71], "HSE06+D3(BJ)": [-4.24, -0.72]}, "the_same_at_the_k_points_of_the_adatom's_runs,_which_can_miss_the_edges": {"r²SCAN+rVV10": [-3.81, -0.7], "HSE06+D3(BJ)": [-4.24, -0.72]}}, "free_atom": {"moment_muB": {"r²SCAN+rVV10": 1.0, "rev-vdW-DF2": 1.0, "PBEsol": 1.0, "HSE06+D3(BJ)": 1.0}}, "notes_on_the_results": {"doubts": ["The search's lowest site opens no bond of the surface's caps. A separate start, with the atom inside one of the surface's bonds to H, ended with one C–H bond open, 0.83 eV higher in r²SCAN+rVV10. That is only a local minimum, and other such structures, which can be far lower, weren't sought.", "A barrier this small isn't resolved, and says only that the surface is flat to within about 0.01 eV."]}, "run_times": ["r²SCAN+rVV10 relaxation of a clean slab (128 atoms): 45 s on 16 vCPUs (AMD EPYC).", "search for sites and paths on the learned potential PET-MAD-S v1.6.0 (129 atoms): 88 s on 16 vCPUs (AMD EPYC).", "r²SCAN+rVV10 single points that steer the search in the DFT code, 12 runs (129 atoms): 14 to 69 s each on one H100.", "search for sites and paths on the learned potential PET-OMat-S v1.0.0, corrected to the DFT points so far, 31 runs (129 atoms): 186 to 1,139 s each on 16 vCPUs (AMD EPYC, Intel Xeon).", "r²SCAN+rVV10 points that settle a minimum, and its search for lower states, in the DFT code, 9 runs (129 atoms): 30 to 84 s each on one H100.", "r²SCAN+rVV10 points that settle a saddle, and its search for lower states, in the DFT code, 6 runs (129 atoms): 45 to 156 s each on one H100.", "search for sites between the caps, on the learned potential PET-MAD-S v1.6.0 (129 atoms): 51 s on 16 vCPUs (Intel Xeon).", "search for sites between the caps, on the learned potential PET-OMat-S v1.0.0 (129 atoms): 77 s on 16 vCPUs (AMD EPYC).", "r²SCAN+rVV10 single point of a clean slab, with the search for lower states, in the DFT code (128 atoms): 45 s on 16 vCPUs (AMD EPYC).", "r²SCAN+rVV10 states of a free atom in the DFT code (1 atoms): 201 s on 8 vCPUs (AMD EPYC).", "r²SCAN+rVV10 single point of a clean slab, for its band edges, in the DFT code (128 atoms): 9 s on one H200.", "rev-vdW-DF2 relaxation of a clean slab, 2 runs (128 atoms): 20 to 63 s each on 16 vCPUs (AMD EPYC).", "rev-vdW-DF2 points that settle a minimum, and its search for lower states, in the DFT code, 7 runs (129 atoms): 35 to 84 s each on one H100.", "PBEsol relaxation of a clean slab, 2 runs (128 atoms): 10 to 36 s each on 16 vCPUs (AMD EPYC).", "PBEsol points that settle a minimum, and its search for lower states, in the DFT code, 8 runs (129 atoms): 29 to 57 s each on one H100.", "rev-vdW-DF2 single point of a clean slab, with the search for lower states, in the DFT code (128 atoms): 54 s on 16 vCPUs (AMD EPYC).", "rev-vdW-DF2 states of a free atom in the DFT code (1 atoms): 142 s on 8 vCPUs (AMD EPYC).", "rev-vdW-DF2 single points that steer the search in the DFT code, 3 runs (129 atoms): 14 to 16 s each on one H100.", "rev-vdW-DF2 points that settle a saddle, and its search for lower states, in the DFT code, 10 runs (129 atoms): 45 to 275 s each on one H100.", "PBEsol single point of a clean slab, with the search for lower states, in the DFT code (128 atoms): 37 s on 16 vCPUs (AMD EPYC).", "PBEsol states of a free atom in the DFT code (1 atoms): 118 s on 8 vCPUs (AMD EPYC).", "PBEsol single points that steer the search in the DFT code, 3 runs (129 atoms): 17 to 27 s each on one H100.", "PBEsol points that settle a saddle, and its search for lower states, in the DFT code, 12 runs (129 atoms): 35 to 213 s each on one H100.", "HSE06+D3(BJ) single point of a clean slab, with the search for lower states, in the DFT code (128 atoms): 29 s on one H200.", "HSE06+D3(BJ) states of a free atom in the DFT code (1 atoms): 234 s on 8 vCPUs (AMD EPYC).", "HSE06+D3(BJ) single point of a clean slab, for its band edges, in the DFT code (128 atoms): 12 s on one H200.", "HSE06+D3(BJ) single points, with the search for lower states, in the DFT code (129 atoms): 46 s on one H100."]}